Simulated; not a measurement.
{"material": "amorphous Hf₄₁Al₃₁Nb₁₈Pb₁₀ oxide", "family": "optical oxide films and glasses", "design": {"base": "Hf", "second": "Pb", "second_percent": 10, "third": "Nb", "third_percent": 18, "fourth": "Al", "fourth_percent": 31}, "nominal_atomic_percent": {"Al": 10.93, "Hf": 14.46, "Nb": 6.35, "O": 64.73, "Pb": 3.53}, "method": "One cell of this glass, which learned potentials quenched from the melt and DFT then relaxed. One cell's values scatter about the glass's. Springs kept the hot anions from pairing. So fast a quench leaves more disorder than a real glass has, and the composition may really crystallise or unmix. VASP then calculated the cells in r²SCAN+rVV10 at one k-point, without spin. A cell counts as relaxed if no force is over 0.15 eV/Å. A learned potential proposes how the ions follow a strain or a field, and directions in which it slides are pinned. That can leave one cell's modulus a fifth too high. The moduli are Voigt's averages, an upper bound. Neighbours are counted within 1.32 times the cation's usual distance to its three nearest anions, and their means are over the cations. The mean bond length averages each kind of bond's median. The formation energy is from the elements' crystals and molecules, whose runs had their own cutoff and k-meshes, with no correction. The electrons' responses are plain r²SCAN's. The spectrum is of independent electrons on a finer mesh, with the empty bands raised by HSE06's shift. Tauc's line is fitted where α is 30,000 to 200,000 per cm, and no gap is given where it ends well below the cells' lowest transitions. The index is at 633 nm, from ε∞ in a finite field, with that spectrum's dispersion.", "check_against_measurements": {"summary": "Against measurements on dense films and bulk glasses of oxides and oxynitrides, this method's mean error, and its root-mean-square error in a change, were: density 1% low and 5% (45 cases); Young's modulus 18% low and 21% (29 cases); index 1% high and 3% (34 cases); dielectric constant κ 3% low and 37% (76 cases); Tauc gap 13% low and 23% (31 cases, and 1 with no value). Over amorphous materials of all sorts, they were 1% high and 2% for 50 bond lengths, and 1% high and 13% for 53 coordination numbers. No formation energy or thermal conductivity was compared.", "properties": {"density": {"bar": "met", "least_change_taken_as_resolved": "12%"}, "Young's modulus": {"bar": "missed, with an error in a change of 21% (23% among films), against a bar of 11% and 64% for predicting no change", "least_change_taken_as_resolved": "26%"}, "refractive index": {"bar": "missed, with an error in a change of 4.1% among films, against a bar of 3.5% and 19% for predicting no change", "least_change_taken_as_resolved": "7%"}, "dielectric constant κ": {"bar": "missed, with an error in a change of 37% (45% among films), against a bar of 15% and 90% for predicting no change", "least_change_taken_as_resolved": "57%"}, "Tauc gap": {"bar": "missed, with an error in a change of 23%, against a bar of 9% and 39% for predicting no change", "least_change_taken_as_resolved": "26%"}, "mean bond length": {"bar": "missed, with an error in a change of 2.7% among films, against a bar of 2% and 22% for predicting no change", "least_change_taken_as_resolved": "4%"}, "mean coordination number": {"bar": "missed, with an error in a change of 13% (15% among films), against a bar of 10% and 69% for predicting no change", "least_change_taken_as_resolved": "17%"}}}, "atoms_in_the_cell": {"Al": 12, "Hf": 15, "Nb": 6, "O": 66, "Pb": 3}, "density_g_per_cm3": 6.435, "youngs_modulus_gpa": 120.505, "mean_coordination": 5.444, "mean_bond_length_angstrom": 2.033, "formation_energy_ev_per_atom": -3.251, "bulk_modulus_gpa": 104.83, "shear_modulus_gpa": 46.05, "failures": [], "structure_from_the_learned_potential": {"cubic_cell_side_angstrom": 11.059, "positions_angstrom": {"Al": [[8.191, 5.432, 9.772], [10.699, 1.912, 1.097], [4.525, 10.852, 6.998], [3.364, 6.23, 2.831], [0.984, 5.86, 4.137], [8.525, 9.645, 6.268], [6.512, 1.551, 8.601], [11.027, 9.902, 1.231], [10.524, 3.835, 9.724], [1.494, 0.744, 5.888], [1.428, 7.367, 0.68], [0.146, 9.26, 4.266]], "Hf": [[9.494, 6.954, 5.382], [0.694, 6.783, 8.259], [3.686, 7.15, 9.217], [3.563, 9.372, 1.305], [1.854, 1.205, 3.021], [9.963, 3.034, 4.13], [3.447, 5.488, 6.35], [0.539, 3.846, 6.874], [7.772, 3.2, 0.774], [7.942, 3.774, 7.07], [3.997, 2.437, 6.174], [6.716, 6.874, 7.469], [4.66, 1.715, 1.396], [5.235, 4.056, 9.588], [9.489, 5.799, 2.055]], "Nb": [[6.917, 1.109, 4.598], [9.968, 0.777, 8.201], [4.768, 8.233, 4.754], [5.891, 6.503, 0.886], [5.582, 9.726, 10.028], [9.191, 8.993, 9.578]], "O": [[4.034, 9.072, 3.257], [5.444, 0.932, 6.017], [4.65, 9.313, 6.281], [9.849, 8.97, 0.239], [7.397, 9.649, 10.232], [0.524, 7.523, 4.428], [3.458, 6.756, 4.509], [9.645, 3.599, 6.095], [5.522, 8.338, 0.753], [4.168, 2.875, 10.789], [8.304, 7.171, 9.334], [6.749, 2.456, 10.104], [7.497, 10.453, 5.142], [8.695, 1.525, 3.993], [4.532, 5.933, 10.628], [7.703, 6.693, 1.339], [3.2, 0.154, 1.971], [10.827, 2.481, 8.428], [2.012, 5.195, 2.903], [8.7, 3.956, 2.56], [9.948, 9.039, 5.483], [4.49, 4.151, 5.273], [5.408, 2.78, 7.913], [8.105, 1.717, 7.798], [2.588, 3.502, 7.12], [6.834, 5.089, 8.4], [5.089, 10.931, 0.333], [1.801, 6.99, 10.057], [0.091, 6.494, 1.308], [6.989, 2.935, 5.409], [5.544, 11.041, 8.539], [0.545, 0.467, 1.385], [10.187, 10.957, 9.765], [0.65, 4.85, 8.832], [8.901, 7.141, 3.474], [10.68, 8.376, 8.637], [5.201, 6.697, 6.239], [1.573, 5.157, 5.634], [10.601, 6.051, 6.8], [0.229, 2.531, 2.706], [0.525, 2.299, 5.46], [1.502, 9.117, 0.919], [8.003, 8.005, 6.518], [6.123, 3.011, 1.81], [2.972, 0.599, 7.009], [3.715, 9.015, 10.202], [6.377, 7.926, 4.059], [4.142, 5.312, 8.299], [9.284, 4.754, 0.04], [9.021, 1.734, 0.782], [0.133, 0.171, 6.992], [10.334, 9.523, 2.779], [2.853, 1.619, 4.72], [9.093, 4.289, 8.729], [5.001, 5.776, 2.337], [2.507, 7.143, 7.506], [7.868, 5.595, 6.057], [0.345, 3.028, 11.025], [5.574, 8.017, 8.799], [1.192, 10.702, 4.455], [5.844, 0.881, 3.16], [10.41, 5.164, 3.967], [3.029, 2.622, 2.123], [6.75, 4.952, 10.855], [8.693, 10.201, 7.906], [2.998, 7.305, 1.514]], "Pb": [[2.219, 4.158, 0.652], [6.481, 4.823, 4.144], [8.016, 9.04, 2.593]]}}, "structure_relaxed_by_dft": {"cubic_cell_side_angstrom": 11.055, "positions_angstrom": {"Al": [[8.178, 5.427, 9.761], [10.691, 1.911, 1.104], [4.523, 10.854, 6.986], [3.368, 6.244, 2.823], [0.988, 5.853, 4.119], [8.544, 9.627, 6.274], [6.514, 1.549, 8.597], [11.018, 9.906, 1.241], [10.521, 3.837, 9.727], [1.5, 0.754, 5.886], [1.423, 7.371, 0.68], [0.157, 9.253, 4.269]], "Hf": [[9.5, 6.94, 5.38], [0.697, 6.787, 8.267], [3.682, 7.133, 9.217], [3.553, 9.373, 1.301], [1.852, 1.214, 3.028], [9.95, 3.038, 4.132], [3.442, 5.492, 6.336], [0.528, 3.869, 6.877], [7.767, 3.197, 0.775], [7.937, 3.772, 7.064], [3.993, 2.446, 6.187], [6.727, 6.867, 7.474], [4.654, 1.702, 1.399], [5.228, 4.056, 9.58], [9.48, 5.8, 2.058]], "Nb": [[6.922, 1.099, 4.585], [9.972, 0.788, 8.193], [4.779, 8.218, 4.762], [5.891, 6.502, 0.881], [5.555, 9.716, 10.01], [9.166, 9.015, 9.583]], "O": [[4.055, 9.018, 3.232], [5.44, 0.929, 5.995], [4.626, 9.314, 6.277], [9.837, 8.987, 0.244], [7.375, 9.644, 10.235], [0.538, 7.517, 4.409], [3.463, 6.742, 4.507], [9.642, 3.604, 6.089], [5.52, 8.335, 0.739], [4.179, 2.855, 10.779], [8.26, 7.172, 9.327], [6.768, 2.472, 10.086], [7.526, 10.454, 5.151], [8.695, 1.518, 3.973], [4.532, 5.918, 10.62], [7.699, 6.692, 1.352], [3.206, 0.147, 2.003], [10.826, 2.482, 8.443], [2.019, 5.195, 2.883], [8.688, 3.959, 2.561], [9.965, 9.02, 5.493], [4.503, 4.148, 5.276], [5.408, 2.773, 7.905], [8.107, 1.713, 7.79], [2.584, 3.519, 7.119], [6.827, 5.071, 8.402], [5.064, 10.93, 0.319], [1.8, 6.994, 10.054], [0.084, 6.493, 1.3], [6.999, 2.923, 5.403], [5.541, 11.045, 8.525], [0.554, 0.473, 1.378], [10.172, 10.955, 9.762], [0.651, 4.856, 8.843], [8.901, 7.144, 3.48], [10.646, 8.35, 8.656], [5.203, 6.703, 6.241], [1.572, 5.143, 5.61], [10.621, 6.035, 6.793], [0.217, 2.526, 2.716], [0.517, 2.3, 5.473], [1.495, 9.119, 0.927], [8.015, 7.995, 6.524], [6.114, 3.013, 1.814], [2.97, 0.609, 7.012], [3.7, 9.002, 10.201], [6.401, 7.93, 4.081], [4.155, 5.31, 8.283], [9.266, 4.745, 0.039], [9.015, 1.726, 0.774], [0.139, 0.168, 6.992], [10.331, 9.54, 2.792], [2.846, 1.641, 4.729], [9.101, 4.3, 8.715], [5.005, 5.777, 2.337], [2.507, 7.129, 7.501], [7.869, 5.593, 6.061], [0.336, 3.041, 11.039], [5.56, 8.022, 8.785], [1.198, 10.7, 4.459], [5.849, 0.86, 3.142], [10.406, 5.165, 3.961], [3.032, 2.624, 2.131], [6.745, 4.95, 10.856], [8.695, 10.189, 7.914], [2.999, 7.299, 1.493]], "Pb": [[2.234, 4.154, 0.641], [6.483, 4.826, 4.125], [7.991, 9.05, 2.609]]}}, "run_times": ["melt and quench on the learned potential PET-MAD-S 1.6 (with VASP's single points, to correct its pressure), 6 runs (96 to 103 atoms): 9,891 to 12,343 s each on 4 vCPUs (AMD EPYC).", "r²SCAN+rVV10 relaxation in VASP, 6 runs (96 to 103 atoms): 354 to 919 s each on 16 vCPUs (AMD EPYC, Intel Xeon).", "r²SCAN response to a field in VASP, 4 runs (99 to 103 atoms): 1,625 to 2,989 s each on 16 vCPUs (AMD EPYC).", "r²SCAN+rVV10 force constants in VASP, 4 runs (99 to 103 atoms): 478 to 815 s each on 16 vCPUs (AMD EPYC, Intel Xeon).", "r²SCAN+rVV10 elastic constants in VASP, 6 runs (96 to 103 atoms): 777 to 1,351 s each on 16 vCPUs (AMD EPYC).", "HSE06 levels in VASP, 4 runs (99 to 103 atoms): 197 to 279 s each on 16 vCPUs (AMD EPYC).", "r²SCAN optical spectrum in VASP, 4 runs (99 to 103 atoms): 661 to 1,168 s each on 16 vCPUs (AMD EPYC, Intel Xeon)."]}